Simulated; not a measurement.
{"fragment": "MoCl4", "formula": "MoCl4", "covered_by": "CH3*, 8 in the cell, or 7.1 a nm²", "face": "Mo(110)", "about": "Part of a network of reactions for the thermal atomic layer deposition of Mo on itself. The slab was cut from the crystal at rev-vdW-DF2's lattice (a = 3.149 Å), and is 6.7 Å thick, with its lowest 50% of atoms held. In rev-vdW-DF2's tests of this slab with Cl, CO and an adatom, a finer k-mesh than the energies' moved an energy of adsorption by up to 0.03 eV (1.5%), a wider cell (where the site was the same) by 0.02 eV (0.8%), and more held layers by 0.02 eV (0.9%), where the percentages are of those energies' mean size. ", "method": "Plane-wave PAW DFT in our DFT code. rev-vdW-DF2 made the structures and vibrations, from starts that learned potentials proposed, and r²SCAN+rVV10, optB88-vdW and RPBE are single points on those structures. optB88-vdW is close kin to rev-vdW-DF2, so their agreement shows little. RPBE has no dispersion, so it binds large fragments too weakly, to the slab and to each other. A star marks what is adsorbed. Energies are electronic, with no zero-point energy unless they say so. PET-MAD ran with D3 dispersion. The slab is Mo64, with its lowest 32 atoms held, in a cell of 1.12 nm² by 25 Å, with a dipole correction. Its k-mesh is 2×2 shifted for structures and 3×3 for energies, which are extrapolated from a Gaussian smearing of 0.2 eV. Each energy had a search for lower electronic states. rev-vdW-DF2's also tested for a magnet, and the other methods have spin only where it found one. In a bond or a structure the slab's atoms are marked (s) and the layer's (l), and z is from the slab's highest atom under the layer alone. Atoms count as bonded within 1.22 times the sum of their covalent radii plus 0.1 Å, and hollows of different stacking aren't told apart. Wavenumbers are with the slab held still, so by the reduced mass the stretch of a bond to one of its atoms is too low, by up to about half where that atom is much the lighter. The layer is held still too, so the stretch of a heavy atom's bond to one of its light atoms can be several times too low. The layer's copies are spectators, and whatever the equation names is added to them. Every structure has that same count, which stay whole on the slab but are arranged anew, and its energy is taken against the layer alone, as its own search arranged it, which needn't be the lowest way. What is added can squeeze the spectators into the rest of a small cell, which can cost more than on a wide face at this coverage. Only a metal atom that is added, bare or in a complex, may bond to spectators, and not if one of its ligands is their like. Any other bond to one counts as another species, and so as another step. Whether such a layer would form, or last at a process's temperature, isn't tested here.", "the_layer_alone_in_rev-vdW-DF2": {"copies_by_their_bonds": {"C to 2 Mo; H to 1 Mo": 3, "C to 3 Mo": 3, "C to 2 Mo": 2}}, "known_errors": ["Against 9 binding energies of H, O and small molecules on Ru, Rh and Ir, derived from measurements, the mean absolute error was 0.33 eV (29% of the mean size) in rev-vdW-DF2, 0.49 (43%) in r²SCAN+rVV10, 0.33 (29%) in optB88-vdW and 0.29 (25%) in RPBE. In rev-vdW-DF2, all of them were too strong. RPBE's error is mostly that of NH₃ and two alkanes, which it binds too weakly or not at all. In rev-vdW-DF2, 7 differences between them of over 0.2 eV (0.61 on average) were 25% off, and 100% had the right sign. So rev-vdW-DF2 missed our pass mark (0.2 eV and 25%, with differences under 50% off and 85% right in sign). Trends between faces are barely tested. No measured case had a halogen, a precursor or a large ligand, or was on Mo or a compound.", "In all 26 whole reactions that were checked against tabulated enthalpies (of metal halides, carbonyls and RuO₄), all four methods put the way from the gaseous precursor to the film too far uphill, by a mean 1.6 to 1.9 eV a molecule (47% to 57% of the mean size). Their spread doesn't show this error, and how it's shared among the steps is unknown.", "That check is of clean faces. Among spectators only two values were checked, water's binding among O on Ru and CO's barrier to burning among O on Rh (with 0.44 of a layer, against the measured 0.5), and the mean absolute error was 0.18 eV (20% of the mean size) in rev-vdW-DF2, 0.33 (37%) in r²SCAN+rVV10, 0.18 (21%) in optB88-vdW and 0.27 (30%) in RPBE. These are too few for a pass.", "A lower arrangement may exist. A fragment that is no step's reactant has seldom had such a start.", "Of 161 random states and tops on covered faces, a search twice as long from another seed found one lower by over 0.1 eV for 29 (18%), by 1.12 eV at most, and only a higher one for 25. It found one for 1 of the 2 that had none.", "In 14 random cases with no spin in the narrower cells, VASP's r²SCAN+rVV10 gave the saddles' heights over their two ends within 0.008 eV of this program's on average (1.0% of their mean size), and 0.04 eV at worst."], "search": "The learned potential PET-MAD relaxed 56 starts, and then 32 changes to the lowest. The starts brought the free molecule down onto the layer or into a hole in it, or took its poses from the clean face, so a lower form may lie behind a barrier. Some were set aside, as a spectator broke up (1 start). Another learned potential relaxed the lowest again. DFT relaxed 3 of the proposed structures.", "reaction": "MoCl4(g) → MoCl4*", "its_energy_eV": {"covered": {"rev-vdW-DF2": -2.31, "r²SCAN+rVV10": -2.42, "optB88-vdW": -2.15, "RPBE": 0.62, "range": "3.04 eV, 162% of their mean size (0.27 eV without RPBE)", "signs": "differ, but only by RPBE's"}, "clean": {"rev-vdW-DF2": -5.74, "r²SCAN+rVV10": -5.91, "optB88-vdW": -5.64, "RPBE": -3.59}}, "rise_from_the_clean_face_eV": {"rev-vdW-DF2": 3.43, "r²SCAN+rVV10": 3.49, "optB88-vdW": 3.49, "RPBE": 4.21, "range": "0.78 eV, 21% of their mean size (0.06 eV without RPBE)", "signs": "agree"}, "entrance": "PET-MAD pressed the molecule through the layer onto the slab and lifted it off in several ways, and DFT relaxed only the highest point of the lowest one or two, with the height of its centre held and springs that keep its bonds from stretching far, which can raise it. A point whose layer then moved by over 0.8 Å is passed over, so the easiest way in may be lower. It lay 3.8 Å from the slab, and at -0.15 eV against the free molecule in rev-vdW-DF2. So no clear barrier over the gas was seen, but the potential may hide one further in.", "in_rev-vdW-DF2": {"bonded": "Mo to 3 Mo; Cl to 1 Mo; Cl to 3 Mo (×2); Mo to a spectator's C", "bonded_on_the_clean_face": "Mo to 4 Mo; Cl to 1 Mo (×2); Cl to 3 Mo (×2)", "bonds_to_the_slab_Å": {"Mo1–Mo(s)": [2.55, 2.67, 2.79], "Cl3–Mo(s)": [2.57], "Cl4–Mo(s)": [2.58, 2.67, 2.79], "Cl5–Mo(s)": [2.54, 2.61, 2.67]}, "own_bonds_Å": {"Mo1–Cl2": 2.43, "Mo1–Cl3": 2.39, "Mo1–Cl4": 2.52, "Mo1–Cl5": 2.6}, "bader_charge_e": -1.26, "bader_charges_e": {"Mo1": 1.05, "Cl2": -0.59, "Cl3": -0.58, "Cl4": -0.57, "Cl5": -0.58}, "work_function_eV": {"the_layer_alone": 3.7, "with_it": 4.96}, "wavenumbers_cm-1": "73 92 102 130 150 170 182 194 198 219 227 254 270 310 319", "to_the_nearest_spectators_Å": ["Mo1–C(l) 2.13", "Cl4–H(l) 2.47", "Cl5–H(l) 2.47"], "structure_Å": "Mo1 0.00 0.00 1.99; Cl2 0.56 -0.24 4.34; Cl3 -0.40 2.32 2.41; Cl4 0.72 -2.41 1.98; Cl5 2.59 0.25 1.86; Mo(s) -1.59 -0.72 -0.02; Mo(s) 1.14 -0.69 -0.18; Mo(s) 0.19 1.88 -0.05; Mo(s) -0.71 -3.24 -0.12; Mo(s) 2.02 -3.37 -0.03; Mo(s) 3.91 -0.73 -0.08; Mo(s) 3.00 1.98 -0.06; C(l) -1.91 -0.76 2.52; H(l) -1.53 -3.41 2.08; H(l) 3.63 2.48 2.01"}, "doubts": ["Some of these results are doubtful; see the notes after them."], "notes_on_the_results": {"doubts": ["In rev-vdW-DF2 4 of 5 starts of MoCl4* on the clean face didn't stay as they were. The lowest of those became MoCl2* + 2 Cl*, 0.98 eV below the given state, which may be short-lived.", "On PET-MAD 63 of 64 starts of MoCl4* on the clean face broke up, so it may split as it lands. Its state is only the lowest that stayed whole."]}, "run_times": ["a search for a fragment's layers with the learned potential PET-MAD (128 atoms): 2,259 s on 16 vCPUs (AMD EPYC).", "anneals by molecular dynamics, and relaxations with a learned potential, and not DFT (96 atoms): 105 s on one shared H100.", "relaxations with a learned potential, and not DFT, 2 runs (96 to 101 atoms): 1 to 2 s each on one shared H100.", "rev-vdW-DF2 relaxation of a slab in our DFT code, 7 runs (96 to 101 atoms): 73 to 814 s each on 16 vCPUs (AMD EPYC, Intel Xeon).", "rev-vdW-DF2 single point on a slab in our DFT code, with a search for lower electronic states, 5 runs (96 to 101 atoms): 22 to 374 s each on 16 vCPUs (AMD EPYC, Intel Xeon).", "a search for a fragment's poses with the learned potential PET-MAD (69 atoms): 373 s on 16 vCPUs (AMD EPYC).", "a search for a fragment's poses among spectators with the learned potential PET-MAD (101 atoms): 954 s on 16 vCPUs (Intel Xeon).", "r²SCAN+rVV10 single point on a slab in our DFT code, with a search for lower electronic states, 3 runs (96 to 101 atoms): 133 to 362 s each on 16 vCPUs (AMD EPYC, Intel Xeon).", "optB88-vdW single point on a slab in our DFT code, with a search for lower electronic states, 3 runs (96 to 101 atoms): 44 to 107 s each on 16 vCPUs (AMD EPYC).", "RPBE single point on a slab in our DFT code, with a search for lower electronic states, 3 runs (96 to 101 atoms): 36 to 137 s each on 16 vCPUs (AMD EPYC, Intel Xeon).", "rev-vdW-DF2 force constants of an adsorbate by finite differences in our DFT code (101 atoms): 607 s on 16 vCPUs (AMD EPYC).", "rev-vdW-DF2 relaxation with a molecule's height held in our DFT code, with the learned potential PET-MAD choosing the steps, 2 runs (101 atoms): 1,283 to 1,307 s each on 16 vCPUs (Intel Xeon).", "rev-vdW-DF2 single point on a slab in our DFT code, with a search for lower electronic states (101 atoms): 721 s on 32 vCPUs (Intel Xeon).", "r²SCAN+rVV10 single point on a slab in our DFT code, with a search for lower electronic states (101 atoms): 221 s on 32 vCPUs (AMD EPYC).", "optB88-vdW single point on a slab in our DFT code, with a search for lower electronic states (101 atoms): 152 s on 32 vCPUs (AMD EPYC).", "RPBE single point on a slab in our DFT code, with a search for lower electronic states (101 atoms): 129 s on 32 vCPUs (AMD EPYC)."]}